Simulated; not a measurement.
{"formula": "LaNiO3", "space_group": "R-3c", "property": "vacancy", "of": {"defect": "La vacancy", "charge": 0}, "method": {"name": "r²SCAN+U (U = 2.4 eV on Ni) supercell, relaxed in a fixed cell", "program": "dft"}, "notes": ["It is in a ferromagnetic supercell of 60 atoms that repeats every 9.3 Å.", "No start put an electron or a hole on a chosen atom, so a lower state in which one is trapped may have been missed.", "In the compound the chemical potential of La is at most its element's, and wherever it is lower, the vacancy costs less by as much.", "The remaining notes are on the crystal's structure and ground state.", "r²SCAN+U can choose the wrong magnetic order, or give one to a crystal that really has none."], "caution": "The crystal's structure or ground state is in some doubt; see the notes after the results.", "values": {"formation_energy_with_its_atom_put_in_its_element_eV": 12.42, "the_same_with_no_atom_moved_eV": 13.98, "element_as": "double hcp La (space group P6_3/mmc)", "change_of_net_moment_muB": -3.0}, "structure": {"cell": {"a": 5.484, "c": 13.116}, "sites": [["La", "6a", 0, 0, 0.25], ["Ni", "6b", 0, 0, 0], ["O", "18e", 0.446, 0, 0.25]], "relaxed_in": "r²SCAN+U (U = 2.4 eV on Ni)", "starting_structure": "a measured one from the Crystallography Open Database"}, "ground_state": {"method": "r²SCAN+U", "program": "dft", "energy_above_hull_meV_per_atom": 0, "magnetic_order": "ferromagnetic"}, "notes_on_the_results": {"notes": ["Relaxing moves the nearest atoms: 9 O by 0.15 to 0.28 Å outwards.", "A learned potential (PET-OMat) gave DFT its first guess. It also pushed the atoms around this vacancy to look for other minima, and the lowest that it reached in that way led DFT to a higher form. Also relaxed: the same site from a pushed guess, 1.07 eV higher (its largest move is O's 1.04 Å and its shortest new contact is O–O at 1.44 Å). That comparison is only on the relaxation's coarser k-points.", "The remaining notes are on the crystal's structure and ground state.", "The Ni ions lie on a symmetry axis and, by a rough count from the net moment, may have their d level partly filled, and no run started from a Jahn–Teller distortion that alternates from ion to ion. So r²SCAN+U could have missed a gap that needs such a distortion, or an order of the orbitals or charges.", "The crystal comes out as a metal with its U, which suits insulators: a U favours moments, and an order of charges or orbitals that would open a gap can be missed."]}, "run_times": {"this_property": ["The learned potential PET-OMat, relaxations of a supercell with a vacancy (59 atoms, 1 defect position): 42 s on 16 vCPUs (Intel Xeon).", "r²SCAN+U relaxation in a fixed cell, 3 runs (3×3×3 k-mesh, spin-polarised): from 1.9 min (59 atoms, 5 steps) to 3.0 min (60 atoms, 5 steps) on 16 vCPUs (AMD EPYC), summing to 7.7 min.", "r²SCAN+U single point, 2 runs (spin-polarised): 73 s (59 atoms, 3×3×3 k-mesh) and 94 s (10 atoms, 1,440 k-points) on 16 vCPUs (AMD EPYC).", "r²SCAN+U single point (10 atoms, 162 k-points, spin-polarised): 20 s on 4 vCPUs (AMD EPYC).", "r²SCAN+U single point (59 atoms, 240 k-points, spin-polarised): 5.3 min on 32 vCPUs (AMD EPYC).", "Together these used 5.8 vCPU-hours.", "Its runs, timed or not, include those on the perfect crystal, but not any shared ones behind its element's energy."]}}